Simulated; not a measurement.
{"material": "amorphous SiO₂/largely crystalline HfO₂ with an oxide layer of 75% Cs and 25% Pb", "family": "dipole layers between amorphous silica and largely crystalline hafnia", "design": {"dopant": "Cs", "codopant": "Pb", "share": 25}, "added_cations_1e14_per_cm2": {"Cs": 5.44, "Pb": 1.81}, "method": "Learned potentials made this structure. NEP89 quenched the two films, and PET-MAD relaxed them, and then, with every mass set to 25 u, melted the middle of the stack at 5000 K, held it at 3200 K for 4.5 ps, cooled it to 1400 K in 9 ps and then to 100 K, and relaxed it. r²SCAN at 500 eV (PAW, Γ point, dipole correction) then relaxed it for up to 12 steps, towards 0.12 eV/Å. Atoms tagged 0 stayed where the potentials put them, and those tagged 2 moved as one body. The undoped stacks' and crystalline oxides' values were calculated beforehand in the DFT code, with the same PAW files. A threshold shift is the vacuum step of a blank, which is the same stack with a layer of HfO₂, less this stack's.", "check_against_measurements": "This method missed its check: for six elements, differences between mean shifts were 0.32 V off, where 0.25 was allowed and predicting no change gives 0.44. That supports a large change's direction, and not its size. The other quantities are unchecked. No measured shift was compared for Cs. No measured shift was compared for Pb.", "limits": "There is no silicon channel, gate metal or fixed charge, and the layer was put at the interface by hand. The potentials have no explicit long-range electrostatics. PET-MAD's energies favour large dipoles more than r²SCAN's do, so it probably exaggerates differences between layers. The slab's free faces can set its gap. The melt's height is fixed by an assumed volume for each oxide, which the added thickness mostly repeats.", "note": "This is one small glass. Its step scatters from glass to glass by 0.6 to 1.2 V, depending on the layer, so only the mean of many is a prediction. A state's shares are as the DFT code divides it among the atoms, and another division would give other shares.", "zero_of_the_shifts": "The blank only adds HfO₂ to HfO₂, which should shift nothing, yet its vacuum step lies 0.26 ± 0.05 V from that of the stack with no layer, for an unknown cause. So the zero of these shifts is unsure by about that much, and those from the blank were mostly more negative than the measured ones.", "threshold_shift_of_all_cells_V": {"mean": -2.036, "standard_error": 0.105, "cells": 127, "mean_from_the_stack_with_no_layer": -1.767}, "r2SCAN": {"vacuum_step_hafnia_less_silica_eV": 0.515, "slab_gap_eV": 3.593, "highest_filled_state_shares": {"O": 0.94, "Si": 0.04, "Hf": 0.0, "Cs": 0.02, "Pb": 0.0}, "lowest_empty_state_shares": {"O": 0.68, "Si": 0.27, "Hf": 0.0, "Cs": 0.04, "Pb": 0.01}, "threshold_shift_V": -2.015, "largest_force_left_eV_per_angstrom": 0.079, "dopants": {"Cs": {"effective_coordination_number": 6.21, "oxygen_bond_angstrom": 3.11, "share_of_its_oxygens_on_Si": 0.62, "share_of_its_oxygens_on_Hf": 0.45}, "Pb": {"effective_coordination_number": 3.36, "oxygen_bond_angstrom": 2.33, "share_of_its_oxygens_on_Si": 0.33, "share_of_its_oxygens_on_Hf": 0.67}}, "Si_O_Si_bridges": 45, "oxygens_on_one_Si": 6, "O_O_bonds": 0}, "structure_from_the_learned_potentials": {"cell_angstrom": [10.5, 10.5, 30.0], "elements": "O Si O O O O Si O O O Si O O O Si O O Si O Si O Si O O O Si O Si Si O Si Si O O O O Si O O O O O Si O O O O O Si Si Si Si O O O O O O O O Si O O Si Si Si O O Si O Si O O Hf O Hf Hf Hf Hf O Hf O Hf Hf O O Hf O Hf O Hf O Hf O O Hf O O O Hf O Hf O O O O O O O O O O Hf O O O O O O O O O O O Hf Hf Hf O Hf O O Hf O O O O Hf O Hf O Hf O O O Cs O Cs Cs Pb O O O Cs Pb Cs Cs O", "tags": "0101000010011010010001010111010000100011110111101101010110111110100100111122112212211212121122221111122122211221212221111222122111121211122221211111111111111", "positions_angstrom": [[2.121, 7.28, 5.087], [6.341, 8.544, 9.807], [10.264, 1.556, 7.822], [2.899, 1.847, 14.443], [2.691, 8.242, 7.576], [8.355, 8.876, 6.641], [4.831, 10.38, 5.97], [0.05, 10.174, 5.861], [5.03, 2.952, 13.113], [6.27, 8.581, 8.209], [0.687, 0.964, 6.598], [2.314, 7.968, 14.639], [1.556, 2.547, 9.658], [10.127, 7.461, 5.458], [1.18, 7.152, 13.798], [0.096, 8.623, 7.873], [5.405, 4.219, 6.236], [5.139, 5.883, 10.016], [1.073, 3.748, 7.426], [0.381, 2.865, 8.581], [3.674, 9.359, 5.392], [9.281, 2.915, 11.082], [3.021, 3.514, 5.563], [8.477, 6.784, 12.29], [0.8, 4.905, 5.103], [5.101, 4.518, 12.605], [8.595, 5.118, 14.358], [3.641, 2.031, 13.091], [0.868, 6.426, 5.67], [5.285, 4.58, 10.962], [1.425, 3.586, 5.851], [3.498, 0.993, 8.193], [4.831, 1.484, 5.496], [4.603, 10.494, 7.563], [7.674, 9.415, 10.198], [6.742, 6.724, 6.479], [9.913, 8.779, 6.411], [4.023, 2.496, 7.795], [3.748, 0.841, 9.807], [1.62, 4.926, 10.803], [8.252, 9.608, 12.658], [8.402, 4.052, 11.818], [6.857, 8.356, 6.723], [3.69, 6.536, 10.346], [0.871, 5.731, 14.362], [9.62, 3.351, 9.535], [6.282, 7.011, 10.334], [1.055, 6.288, 7.289], [2.157, 6.449, 10.852], [8.077, 5.294, 12.86], [1.317, 7.613, 8.179], [8.694, 8.069, 13.336], [0.813, 2.128, 5.448], [10.312, 8.164, 13.598], [2.126, 0.716, 7.34], [3.994, 0.552, 12.365], [3.904, 5.399, 13.181], [6.137, 9.443, 5.727], [8.759, 1.343, 11.194], [1.335, 7.337, 9.75], [4.773, 0.272, 10.968], [0.226, 2.893, 11.858], [6.459, 5.247, 13.157], [5.452, 5.758, 6.85], [7.761, 0.038, 11.379], [3.242, 7.932, 6.058], [4.287, 6.706, 6.243], [5.04, 9.233, 10.531], [4.372, 2.923, 6.252], [5.309, 5.519, 8.456], [1.603, 3.349, 11.09], [7.767, 7.805, 14.614], [6.765, 4.034, 16.242], [9.488, 8.268, 20.738], [2.558, 3.393, 22.892], [4.308, 4.807, 23.378], [7.839, 5.892, 19.307], [9.693, 3.42, 20.533], [4.308, 10.054, 23.392], [6.062, 5.919, 23.098], [6.078, 8.508, 20.787], [9.557, 3.39, 22.896], [0.808, 4.805, 23.378], [7.204, 5.957, 15.678], [2.863, 4.76, 19.068], [2.558, 0.667, 23.096], [8.055, 0.361, 19.436], [4.307, 8.681, 24.863], [2.384, 3.587, 20.577], [7.804, 3.432, 24.851], [6.913, 2.948, 17.861], [9.694, 6.541, 19.764], [9.559, 2.139, 24.48], [2.557, 8.641, 22.908], [4.304, 3.435, 24.849], [0.809, 10.053, 23.392], [1.838, 7.194, 12.228], [0.771, 4.592, 21.325], [0.882, 9.098, 20.998], [2.824, 8.827, 20.527], [8.041, 1.33, 17.62], [7.81, 4.805, 23.382], [0.808, 6.239, 24.909], [7.788, 9.755, 21.262], [4.309, 0.996, 24.908], [6.055, 3.395, 22.894], [6.056, 8.642, 22.908], [4.303, 7.422, 21.098], [9.26, 9.317, 19.076], [0.809, 0.995, 24.91], [0.811, 3.434, 24.849], [5.94, 4.567, 19.143], [2.558, 7.386, 24.488], [4.326, 4.749, 21.281], [7.814, 6.239, 24.912], [9.558, 0.662, 23.1], [6.06, 0.668, 23.098], [3.113, 7.541, 18.864], [7.6, 7.223, 20.906], [6.581, 1.886, 19.887], [4.075, 2.321, 20.547], [9.559, 5.917, 23.094], [9.556, 8.639, 22.907], [4.308, 6.24, 24.908], [5.919, 3.454, 20.873], [7.807, 10.053, 23.394], [6.058, 2.143, 24.479], [8.602, 3.959, 18.836], [4.298, 6.015, 19.642], [9.196, 1.56, 20.474], [0.937, 2.686, 19.656], [2.559, 2.144, 24.478], [5.903, 7.172, 18.999], [2.557, 5.919, 23.093], [3.06, 10.218, 19.052], [2.827, 2.817, 11.91], [4.675, 0.838, 19.346], [7.808, 0.994, 24.913], [9.56, 7.385, 24.488], [0.808, 8.68, 24.863], [6.06, 7.388, 24.489], [4.419, 9.983, 21.232], [7.804, 8.679, 24.865], [7.759, 4.439, 21.205], [6.292, 0.561, 15.069], [5.144, 1.865, 17.692], [1.029, 10.087, 11.529], [0.572, 6.902, 17.23], [4.791, 8.36, 17.385], [5.306, 6.704, 15.825], [6.297, 0.784, 11.354], [6.129, 9.856, 19.17], [0.048, 3.189, 14.949], [4.346, 7.502, 13.818], [0.749, 0.598, 17.729], [3.593, 4.146, 16.141], [8.023, 6.387, 17.371]]}, "structure_after_r2SCAN": {"cell_angstrom": [10.5, 10.5, 30.0], "elements": "O Si O O O O Si O O O Si O O O Si O O Si O Si O Si O O O Si O Si Si O Si Si O O O O Si O O O O O Si O O O O O Si Si Si Si O O O O O O O O Si O O Si Si Si O O Si O Si O O Hf O Hf Hf Hf Hf O Hf O Hf Hf O O Hf O Hf O Hf O Hf O O Hf O O O Hf O Hf O O O O O O O O O O Hf O O O O O O O O O O O Hf Hf Hf O Hf O O Hf O O O O Hf O Hf O Hf O O O Cs O Cs Cs Pb O O O Cs Pb Cs Cs O", "tags": "0101000010011010010001010111010000100011110111101101010110111110100100111122112212211212121122221111122122211221212221111222122111121211122221211111111111111", "positions_angstrom": [[2.121, 7.28, 5.087], [6.377, 8.584, 9.805], [10.264, 1.556, 7.822], [2.974, 1.9, 14.439], [2.691, 8.242, 7.576], [8.355, 8.876, 6.641], [4.831, 10.38, 5.97], [0.05, 10.174, 5.861], [5.069, 3.078, 13.104], [6.27, 8.581, 8.209], [0.687, 0.964, 6.598], [2.4, 8.217, 14.494], [1.552, 2.546, 9.662], [10.127, 7.461, 5.458], [1.278, 7.284, 13.774], [0.096, 8.623, 7.873], [5.405, 4.219, 6.236], [5.152, 5.937, 10.003], [1.073, 3.748, 7.426], [0.381, 2.865, 8.581], [3.674, 9.359, 5.392], [9.307, 3.027, 11.036], [3.021, 3.514, 5.563], [8.528, 6.941, 12.134], [0.8, 4.905, 5.103], [5.155, 4.639, 12.586], [8.738, 5.347, 14.205], [3.715, 2.11, 13.092], [0.868, 6.426, 5.67], [5.283, 4.634, 10.94], [1.425, 3.586, 5.851], [3.498, 0.993, 8.193], [4.831, 1.484, 5.496], [4.603, 10.494, 7.563], [7.711, 9.477, 10.123], [6.742, 6.724, 6.479], [9.913, 8.779, 6.411], [4.023, 2.496, 7.795], [3.767, 0.857, 9.804], [1.712, 4.948, 10.763], [8.396, 9.737, 12.54], [8.421, 4.179, 11.724], [6.857, 8.356, 6.723], [3.713, 6.619, 10.294], [1.053, 5.892, 14.442], [9.644, 3.439, 9.484], [6.309, 7.049, 10.318], [1.055, 6.288, 7.289], [2.193, 6.49, 10.832], [8.136, 5.457, 12.742], [1.317, 7.613, 8.179], [8.775, 8.191, 13.211], [0.813, 2.128, 5.448], [10.374, 8.238, 13.547], [2.126, 0.716, 7.34], [4.124, 0.643, 12.371], [3.976, 5.538, 13.155], [6.137, 9.443, 5.727], [8.807, 1.452, 11.107], [1.328, 7.341, 9.74], [4.837, 0.337, 10.951], [0.236, 3.009, 11.84], [6.532, 5.374, 13.066], [5.452, 5.758, 6.85], [7.837, 0.13, 11.274], [3.242, 7.932, 6.058], [4.287, 6.706, 6.243], [5.097, 9.288, 10.544], [4.372, 2.923, 6.252], [5.309, 5.519, 8.456], [1.637, 3.383, 11.077], [7.807, 7.99, 14.459], [7.01, 4.266, 16.076], [9.802, 8.654, 20.6], [2.884, 3.802, 22.745], [4.634, 5.216, 23.231], [8.154, 6.265, 19.199], [10.018, 3.799, 20.403], [4.634, 10.463, 23.244], [6.388, 6.328, 22.951], [6.407, 8.896, 20.655], [9.882, 3.798, 22.749], [1.134, 5.213, 23.231], [7.378, 6.208, 15.592], [3.182, 5.16, 18.92], [2.883, 1.076, 22.948], [8.386, 0.741, 19.302], [4.632, 9.089, 24.716], [2.702, 3.986, 20.444], [8.13, 3.84, 24.704], [7.223, 3.31, 17.76], [9.999, 6.922, 19.625], [9.884, 2.547, 24.333], [2.883, 9.05, 22.761], [4.63, 3.844, 24.702], [1.135, 10.462, 23.244], [1.864, 7.236, 12.192], [1.098, 4.997, 21.168], [1.21, 9.436, 20.815], [3.156, 9.208, 20.388], [8.359, 1.704, 17.478], [8.136, 5.214, 23.234], [1.133, 6.648, 24.762], [8.112, 10.149, 21.114], [4.634, 1.405, 24.761], [6.381, 3.804, 22.747], [6.381, 9.051, 22.761], [4.627, 7.804, 20.945], [9.567, 9.69, 18.929], [1.134, 1.404, 24.763], [1.136, 3.842, 24.702], [6.255, 4.933, 18.995], [2.884, 7.795, 24.34], [4.653, 5.154, 21.129], [8.139, 6.648, 24.765], [9.884, 1.071, 22.953], [6.386, 1.076, 22.951], [3.473, 7.941, 18.7], [7.921, 7.608, 20.79], [6.902, 2.261, 19.771], [4.397, 2.725, 20.409], [9.885, 6.326, 22.947], [9.882, 9.047, 22.76], [4.634, 6.649, 24.76], [6.226, 3.839, 20.74], [8.132, 10.461, 23.246], [6.384, 2.552, 24.332], [8.928, 4.33, 18.7], [4.636, 6.393, 19.486], [9.531, 1.94, 20.328], [1.273, 3.069, 19.515], [2.885, 2.552, 24.33], [6.254, 7.554, 18.865], [2.882, 6.328, 22.946], [3.397, 10.597, 18.912], [2.844, 2.818, 11.903], [4.999, 1.215, 19.244], [8.134, 1.402, 24.766], [9.885, 7.794, 24.34], [1.134, 9.089, 24.716], [6.386, 7.797, 24.342], [4.752, 10.377, 21.086], [8.129, 9.088, 24.718], [8.078, 4.84, 21.045], [6.625, 0.992, 15.008], [5.457, 2.226, 17.58], [1.217, 10.29, 11.913], [0.992, 7.004, 17.249], [5.118, 8.749, 17.28], [5.46, 6.895, 15.783], [6.369, 0.871, 11.242], [6.457, 10.229, 19.025], [0.085, 3.431, 15.022], [4.478, 7.652, 13.808], [1.101, 0.857, 17.559], [3.773, 4.292, 16.089], [8.285, 6.658, 17.214]]}, "run_times": ["melt and quench of 2 cells with the learned potential PET-MAD, 64 runs (157 atoms): 2,016 to 4,639 s each on 4 vCPUs (AMD EPYC, Intel Xeon).", "r²SCAN relaxation, 127 runs (157 atoms): 111 to 1,214 s each on 16 vCPUs (AMD EPYC, Intel Xeon).", "HSE06 single point, 4 runs (157 atoms): 427 to 659 s each on 16 vCPUs (AMD EPYC)."]}